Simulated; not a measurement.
{"formula": "Ba4Ta2O9", "space_group": "P6_3/m", "property": "point defect", "of": {"defect": "interstitial O"}, "method": {"name": "r²SCAN supercell at one k-point, searched from several starting structures in PBEsol, corrected for its size, and set against HSE06's band edges", "program": "VASP 6.6.1, with our DFT code for the band edges and the permittivity, and pydefect 0.10.1 for the correction", "known_error": "This sort of defect wasn't checked systematically, but donors' levels deeper than 0.1 eV were 0.4 eV from measured ones on average, and anion vacancies' 0.6 eV; formation energies were 0.5 eV off for Schottky and Frenkel pairs, nearly all in halides, and a like calculation of neutral oxygen vacancies was 0.8 eV off."}, "notes": ["Charges from +2 to −2 were calculated, in a supercell of 90 atoms whose images lie 10.6 Å apart. There, at one mean-value k-point, away from Γ, VASP relaxed 16 defect structures with PBEsol, and then, with r²SCAN, the best at each charge that the defect held. A relaxation stops, often at its first step in the second functional, once it is predicted to gain under 4 meV more in the first or 8 meV in the second, and that gain is counted. One that runs out of steps may have up to 50 meV left. The size correction (after Kumagai and Oba) uses a static permittivity of 13.6 to 18.7 by axis.", "Each charge's spin was chosen at a k-point that splits degenerate levels, and in PBEsol unless another came close there, so a higher one may be the true one. Only its likeliest places were calculated, so a lower one may have been missed. Only the nearest neighbours are listed, so longer bonds may be left out.", "The remaining notes are on the crystal's structure and ground state.", "In a wide-gap oxide of Ti, V, Nb, Ta, Mo or W, the gap in r²SCAN is typically 0 to 15% below the measured edge of absorption, by our tests."], "caution": "Some of these results are doubtful; see the notes after them.", "values": {"stable_charges": null, "transition_levels": null, "formation_energy_with_fermi_level_at_valence_band_top_eV": null, "formation_energy_with_fermi_level_in_mid_gap_eV": null}, "structure": {"cell": {"a": 6.095, "c": 16.528}, "sites": [["Ba", "2a", 0, 0, 0.25], ["Ba", "2b", 0, 0, 0], ["Ba", "4f", "1/3", "2/3", 0.1336], ["Ta", "4f", "1/3", "2/3", 0.6596], ["O", "6h", 0.4738, 0.046, 0.25], ["O", "12i", 0.1089, 0.3562, 0.6084]], "relaxed_in": "r²SCAN", "starting_structure": "a calculated one from the Materials Project"}, "ground_state": {"method": "r²SCAN", "program": "our DFT code", "energy_above_hull_meV_per_atom": 0, "magnetic_order": "none"}, "notes_on_the_results": {"notes": ["The band edges are HSE06's, by our DFT code, 5.6 eV apart. Aligned by the mean electrostatic potential, HSE06's valence-band top lies 0.73 eV below r²SCAN's, and its conduction-band bottom 0.30 eV above r²SCAN's, whose gap is 4.55 eV with the supercell's settings. These values leave out spin–orbit coupling, which hardly changes the ground state's gap. Unless it is said below, a deep level stays put while those edges move, so its depth changes by that edge's shift.", "The defect's levels aren't settled, since at a charge of +2 and +1 a run didn't finish or didn't settle.", "The study goes on without counting those runs of the defect, so none of the numbers below is settled. That leaves no calculated state at a charge of +1, though one there may be stable. It may lie far lower, so any formation energy below may be far too high, and any charge beyond those that were calculated is a guess. As the Fermi level rises through the gap, the defect's charge goes from +2 to 0, then −2. (+2/0) isn't settled: at a charge of +1, a state that holds its electron may be missing. Whatever that state's energy, the charges +2 and 0 cross 0.59 eV above the valence-band top and 5.00 eV below the conduction-band bottom. The charge of 0 may not be stable at all, since the state at a charge of +1 may lie lower. (0/−2) lies 2.29 eV above the valence-band top and 3.30 eV below the conduction-band bottom. It takes more than one electron at once, but there the charge −1 lies 0.10 eV higher, so near that a negative U isn't shown.", "At a charge of −2, it has 1 Ta at 1.93 Å and 1 Ba at 2.66 Å. At a charge of 0, it has 1 O at 1.52 Å. At a charge of +2, it has 2 O at 1.48 Å, and one Ba atom has moved 1.2 Å away from it.", "Formation energy, not settled: 0.32 eV with the Fermi level in mid-gap (0.16 eV at the valence-band top and −5.27 eV at the conduction-band bottom), under the conditions of growth that favour the defect most, with a chemical potential, counted from the element at 0 K, of −1.10 eV for O, in equilibrium with O₂ gas at 1000 K and 1 bar. Under the conditions that favour it least, it costs 4.18 eV more. Where the energy is below zero, the defect would form until it had moved the Fermi level.", "At a charge of 0 the defect can capture an electron from the conduction-band bottom, which frees 3.20 eV. Its luminescence isn't settled, since its levels aren't, so these numbers are only for information. The atoms then move, by 5.1 amu^½ Å in mass-weighted distance, and give 3.12 eV to phonons, so the emission peaks at 0.08 eV. Of that relaxation, 0.20 eV is the correction for the cell's size, mostly for the ions' polarisation beyond it. The motion and its forces are only those within the cell. By the forces that set off that motion, the phonons' mean energy is 51 meV, and so the Huang–Rhys factor is 61. That makes the band 0.94 eV wide at half its height in the cold, and 1.08 eV at 300 K. The two states' parabolas cross 0.00 eV up, which is the classical barrier to capture without light. Any error in HSE06's gap passes into these energies. This capture is at the level (0/−1), 2.39 eV above the valence-band top and 3.20 eV below the conduction-band bottom. That isn't among the levels above, since the state at a charge of −1 misses being stable by 0.10 eV where it comes nearest. In that state, with one unpaired electron and 88% of the atoms' spin on two O, it has 1 Ta at 2.06 Å, 2 O at 2.14 to 2.49 Å and 2 Ba at 2.79 to 2.92 Å.", "At a charge of +2 and +1 at least one starting structure didn't settle, or rearranged the whole cell, and is left out.", "These further numbers aren't settled. With a calculated band mass of 0.76 free-electron masses, a hydrogen-like model would bind the electron at a charge of +1 by roughly 0.15 eV.", "The remaining notes are on the crystal's structure and ground state.", "The crystal's relaxation began in space group P2_1/c with 60 atoms in the primitive cell, and ended within 0.03 Å of the higher symmetry of space group P6_3/m."]}, "run_times": {"this_property": ["Our DFT code, HSE06 single point with band energies (30 atoms, 18 k-points, bands at 1 k-point): 2.2 min on 16 vCPUs (AMD EPYC).", "Our DFT code, r²SCAN single point with band energies (30 atoms, 50 k-points, bands at 4 k-points): 20 s on 4 vCPUs (AMD EPYC).", "Our DFT code, r²SCAN DFPT Γ-point phonons, permittivity and Born charges with their ground state (30 atoms, 32 k-points, further k-points of its own for the field's response): 2.1 min on 16 vCPUs (AMD EPYC).", "pydefect, finite-size charge corrections, 14 runs: 2 to 4 s each on 4 vCPUs (AMD EPYC), summing to 41 s.", "Its runs, timed or not, include those on the perfect crystal, and any on an element, but not those behind its hull of competing phases."]}}